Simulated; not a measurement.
{"formula": "GdPdZn", "space_group": "P-62m", "property": "Bader charges", "method": {"name": "r²SCAN, with Bader's analysis of the density", "program": "our DFT code", "known_error": "In our tests on over 100 crystals, our DFT code's and VASP's mean charges of an element differed by 0.01 e in the median, and by about 0.3 e at most, in perchlorates, where our DFT code's match a calculation with all the electrons."}, "notes": ["Sites are numbered by element in the order of the structure's list, and are given only where an element's atoms differ by 0.05 e or more.", "A Bader charge is not an oxidation state: in a salt it's usually smaller, and in an alloy it also counts how the atoms share the space.", "Our own script averages the atoms' charges, and gives any maximum of the density on a bond between two like atoms of a non-metal or metalloid to those atoms.", "Electrons between the atoms, as in an electride, count as an atom's unless the density has a maximum there.", "The remaining notes are on the crystal's structure and ground state.", "A real form can lie above another if it is made at high pressure or temperature. DFT can also misrank two forms, as r²SCAN puts rutile above anatase, and hcp Co above bcc.", "A non-collinear magnetic order, of which none was calculated, may be lower.", "r²SCAN can choose the wrong magnetic order in a metal."], "caution": "The crystal's structure or ground state is in some doubt; see the notes after the results.", "values": {"mean_charges_e": {"Gd": 1.51, "Pd": -1.32, "Zn": -0.18}, "charges_of_unlike_sites_e": {"Pd1": -1.11, "Pd2": -1.42}, "mean_basin_volumes_Å3": {"Gd": 17.9, "Pd": 23.9, "Zn": 17.8}}, "structure": {"cell": {"a": 7.306, "c": 3.866}, "sites": [["Gd", "3f", 0.4068, 0, 0], ["Pd", "1a", 0, 0, 0], ["Pd", "2d", "1/3", "2/3", 0.5], ["Zn", "3g", 0.753, 0, 0.5]], "relaxed_in": "r²SCAN", "starting_structure": "a calculated one from the Materials Project"}, "ground_state": {"method": "r²SCAN", "program": "our DFT code", "energy_above_hull_meV_per_atom": 10, "magnetic_order": "antiferromagnetic"}, "notes_on_the_results": {"notes": ["The remaining notes are on the crystal's structure and ground state.", "The crystal lies 10 meV per atom above another structure of this formula, one built by analogy with a form of CePdZn, in space group Pnma."]}, "run_times": {"this_property": ["Our DFT code, r²SCAN single point with Bader charges (18 atoms, 384 k-points, spin-polarised): 2.6 min on 16 vCPUs (AMD EPYC)."]}}